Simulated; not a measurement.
{"material": "amorphous SiO₂/largely crystalline HfO₂ with an oxide layer of 50% Ba and 50% P", "family": "dipole layers between amorphous silica and largely crystalline hafnia", "design": {"dopant": "P", "codopant": "Ba", "share": 50}, "added_cations_1e14_per_cm2": {"Ba": 3.63, "P": 3.63}, "method": "Learned potentials made this structure. NEP89 quenched the two films, and PET-MAD relaxed them, and then, with every mass set to 25 u, melted the middle of the stack at 5000 K, held it at 3200 K for 4.5 ps, cooled it to 1400 K in 9 ps and then to 100 K, and relaxed it. r²SCAN at 500 eV (PAW, Γ point, dipole correction) then relaxed it for up to 12 steps, towards 0.12 eV/Å. Atoms tagged 0 stayed where the potentials put them, and those tagged 2 moved as one body. The undoped stacks' and crystalline oxides' values were calculated beforehand in the DFT code, with the same PAW files. A threshold shift is the vacuum step of a blank, which is the same stack with a layer of HfO₂, less this stack's. In trials with P alone, no chain of bonds joined the silica to the hafnia in 3 of 16 cells. The shift of such a cell is that of two separate faces with the oxide between them, and not of a bonded gate stack.", "check_against_measurements": "This method missed its check: for six elements, differences between mean shifts were 0.32 V off, where 0.25 was allowed and predicting no change gives 0.44. That supports a large change's direction, and not its size. The other quantities are unchecked. No measured shift was compared for Ba. No measured shift was compared for P.", "limits": "There is no silicon channel, gate metal or fixed charge, and the layer was put at the interface by hand. The potentials have no explicit long-range electrostatics. PET-MAD's energies favour large dipoles more than r²SCAN's do, so it probably exaggerates differences between layers. The slab's free faces can set its gap. The melt's height is fixed by an assumed volume for each oxide, which the added thickness mostly repeats.", "note": "This is one small glass. Its step scatters from glass to glass by 0.6 to 1.2 V, depending on the layer, so only the mean of many is a prediction. A state's shares are as the DFT code divides it among the atoms, and another division would give other shares.", "zero_of_the_shifts": "The blank only adds HfO₂ to HfO₂, which should shift nothing, yet its vacuum step lies 0.26 ± 0.05 V from that of the stack with no layer, for an unknown cause. So the zero of these shifts is unsure by about that much, and those from the blank were mostly more negative than the measured ones.", "threshold_shift_of_all_cells_V": {"mean": -0.84, "standard_error": 0.082, "cells": 128, "mean_from_the_stack_with_no_layer": -0.575}, "r2SCAN": {"vacuum_step_hafnia_less_silica_eV": -1.558, "slab_gap_eV": 3.678, "highest_filled_state_shares": {"O": 0.96, "Si": 0.04, "Hf": 0.0, "Ba": 0.0, "P": 0.0}, "lowest_empty_state_shares": {"O": 0.41, "Si": 0.0, "Hf": 0.59, "Ba": 0.01, "P": 0.0}, "threshold_shift_V": 0.033, "largest_force_left_eV_per_angstrom": 0.114, "dopants": {"Ba": {"effective_coordination_number": 5.58, "oxygen_bond_angstrom": 2.71, "share_of_its_oxygens_on_Si": 0.17, "share_of_its_oxygens_on_Hf": 0.65}, "P": {"effective_coordination_number": 3.91, "oxygen_bond_angstrom": 1.538, "share_of_its_oxygens_on_Si": 0.19, "share_of_its_oxygens_on_Hf": 0.5}}, "Si_O_Si_bridges": 46, "oxygens_on_one_Si": 5, "O_O_bonds": 0}, "structure_from_the_learned_potentials": {"cell_angstrom": [10.5, 10.5, 30.0], "elements": "O Si Si O O O Si O O O O Si O Si Si O Si Si O O O Si Si O O O O O O O O O Si O O O Si Si O O O Si O O O O Si O Si O Si O O O O Si O O Si Si O O Si Si O O Si O Si O O O Hf O O Hf O O Hf O O O Hf Hf Hf O O Hf O O Hf O O Hf O O O Hf O O O O O O Hf Hf O O O O O O O O O O O Hf Hf O O O O O O Hf Hf O O Hf O O Hf Hf Hf O O O O Hf O Hf Hf Hf O O Ba P O O O P O O Ba O Ba O P O O O O O P Ba", "tags": "1101111001111010111110111011011110010100000000110000011001111100100100001221221122211221221112221111111221112112122212211121221222112222211112211111111111111111111111", "positions_angstrom": [[1.805, 2.647, 9.471], [1.615, 8.019, 9.476], [0.545, 3.571, 8.887], [0.462, 2.693, 12.497], [10.342, 4.034, 10.282], [8.425, 3.008, 11.89], [4.723, 3.403, 12.579], [4.433, 6.752, 5.3], [5.133, 9.379, 5.796], [8.267, 10.083, 10.552], [4.855, 5.489, 9.537], [9.483, 6.913, 11.205], [9.468, 10.184, 13.012], [8.955, 9.348, 6.936], [5.495, 0.308, 12.244], [5.259, 4.156, 5.356], [1.25, 7.463, 13.24], [8.313, 9.592, 12.079], [1.814, 8.924, 12.64], [4.435, 2.051, 9.415], [8.483, 5.574, 11.9], [8.358, 6.497, 8.19], [2.814, 9.772, 11.652], [6.162, 4.176, 12.386], [3.594, 3.297, 11.442], [4.256, 7.725, 7.737], [8.836, 6.51, 9.709], [0.188, 6.632, 12.373], [6.817, 6.023, 8.114], [5.259, 1.831, 12.915], [0.581, 8.053, 14.604], [6.856, 10.094, 12.85], [5.762, 1.098, 9.252], [9.848, 2.943, 7.912], [9.446, 10.3, 8.15], [4.235, 9.814, 12.527], [4.066, 5.213, 5.734], [3.087, 2.181, 10.337], [5.896, 3.523, 7.766], [5.955, 1.586, 5.84], [10.474, 4.151, 5.623], [6.244, 3.152, 6.22], [1.408, 8.662, 7.973], [2.59, 8.597, 5.732], [10.284, 9.016, 6.011], [8.441, 7.936, 7.51], [7.545, 4.374, 11.497], [9.847, 1.521, 10.233], [6.064, 0.06, 6.454], [7.864, 3.404, 6.034], [1.165, 8.214, 6.44], [2.559, 4.74, 5.286], [1.379, 4.453, 7.789], [7.372, 1.451, 9.052], [2.674, 0.843, 11.185], [1.242, 4.994, 6.238], [0.971, 6.608, 6.269], [2.472, 6.614, 9.291], [9.914, 2.779, 11.254], [8.753, 0.609, 9.416], [5.692, 0.32, 10.664], [7.085, 4.146, 9.974], [9.262, 3.897, 6.698], [3.867, 6.323, 8.527], [2.714, 8.973, 10.256], [5.434, 0.229, 7.954], [4.122, 8.143, 6.139], [0.246, 7.85, 10.287], [6.134, 4.733, 8.827], [9.126, 5.378, 7.34], [7.634, 10.082, 6.297], [3.843, 5.244, 7.333], [2.098, 0.786, 20.217], [5.594, 7.565, 22.897], [5.592, 10.288, 22.704], [0.114, 10.08, 14.635], [9.093, 7.564, 22.896], [7.345, 5.079, 24.658], [8.135, 0.119, 17.538], [8.676, 1.943, 18.673], [9.096, 10.288, 22.704], [0.342, 2.638, 24.708], [9.093, 3.786, 24.285], [9.07, 5.628, 20.269], [6.805, 2.759, 18.298], [3.842, 5.079, 24.659], [9.091, 2.314, 22.896], [3.42, 7.483, 19.526], [3.842, 7.887, 24.711], [7.343, 2.637, 24.714], [9.034, 2.394, 20.548], [0.136, 1.082, 20.994], [7.499, 9.396, 20.537], [9.094, 9.035, 24.287], [0.344, 7.887, 24.71], [0.344, 10.33, 24.661], [9.649, 10.048, 18.747], [1.746, 4.743, 20.597], [6.134, 0.955, 18.831], [7.037, 8.936, 17.691], [7.615, 3.94, 20.13], [9.134, 7.614, 19.677], [0.363, 6.275, 21.101], [0.342, 5.08, 24.659], [2.094, 3.785, 24.285], [6.85, 7.916, 19.374], [3.764, 5.975, 21.058], [7.192, 6.386, 21.02], [7.343, 10.328, 24.661], [3.899, 0.925, 21.037], [7.642, 4.192, 16.93], [9.095, 5.039, 22.701], [1.46, 3.356, 14.757], [2.094, 10.288, 22.704], [5.594, 5.039, 22.703], [5.594, 2.314, 22.898], [7.373, 1.39, 21.166], [5.594, 3.786, 24.286], [7.343, 6.45, 23.185], [5.124, 6.594, 19.049], [5.191, 3.762, 19.015], [2.162, 5.921, 19.01], [2.094, 2.313, 22.896], [9.638, 5.226, 18.181], [3.843, 2.638, 24.712], [3.843, 1.199, 23.187], [5.631, 5.109, 20.385], [7.344, 7.887, 24.713], [2.092, 5.039, 22.702], [2.094, 9.035, 24.286], [10.314, 3.943, 20.481], [1.344, 9.294, 20.209], [0.342, 6.449, 23.184], [5.594, 9.035, 24.287], [0.342, 1.199, 23.186], [2.093, 7.565, 22.894], [3.843, 10.329, 24.662], [1.564, 0.931, 13.914], [2.686, 0.554, 18.266], [9.796, 9.345, 20.508], [2.158, 2.9, 19.877], [7.342, 1.199, 23.187], [3.843, 6.45, 23.185], [5.79, 0.124, 20.571], [2.52, 6.398, 13.478], [9.126, 9.947, 15.965], [5.937, 8.615, 15.274], [3.648, 5.743, 14.38], [7.09, 1.618, 16.586], [4.023, 10.149, 16.282], [7.431, 6.053, 18.521], [2.809, 9.957, 17.136], [1.466, 9.989, 16.381], [2.878, 8.544, 17.852], [0.254, 7.684, 17.3], [4.941, 8.862, 19.997], [2.535, 3.546, 17.194], [8.48, 8.015, 11.95], [0.79, 2.262, 14.004], [3.117, 5.522, 15.77], [4.022, 4.272, 13.79], [9.968, 1.811, 14.684], [4.89, 6.583, 14.295], [8.533, 6.459, 16.236], [8.325, 5.508, 17.371], [7.693, 2.942, 14.593]]}, "structure_after_r2SCAN": {"cell_angstrom": [10.5, 10.5, 30.0], "elements": "O Si Si O O O Si O O O O Si O Si Si O Si Si O O O Si Si O O O O O O O O O Si O O O Si Si O O O Si O O O O Si O Si O Si O O O O Si O O Si Si O O Si Si O O Si O Si O O O Hf O O Hf O O Hf O O O Hf Hf Hf O O Hf O O Hf O O Hf O O O Hf O O O O O O Hf Hf O O O O O O O O O O O Hf Hf O O O O O O Hf Hf O O Hf O O Hf Hf Hf O O O O Hf O Hf Hf Hf O O Ba P O O O P O O Ba O Ba O P O O O O O P Ba", "tags": "1101111001111010111110111011011110010100000000110000011001111100100100001221221122211221221112221111111221112112122212211121221222112222211112211111111111111111111111", "positions_angstrom": [[1.8, 2.618, 9.464], [1.6, 8.002, 9.463], [0.545, 3.571, 8.887], [0.411, 2.528, 12.527], [10.367, 3.991, 10.306], [8.434, 2.986, 11.843], [4.72, 3.309, 12.58], [4.433, 6.752, 5.3], [5.133, 9.379, 5.796], [8.235, 9.995, 10.479], [4.856, 5.496, 9.537], [9.481, 6.86, 11.175], [9.45, 10.273, 12.908], [8.955, 9.348, 6.936], [5.464, 0.221, 12.185], [5.259, 4.156, 5.356], [1.252, 7.242, 13.114], [8.334, 9.566, 12.016], [1.818, 8.757, 12.618], [4.444, 2.049, 9.43], [8.416, 5.578, 11.877], [8.358, 6.497, 8.19], [2.79, 9.702, 11.652], [6.153, 4.065, 12.375], [3.569, 3.238, 11.46], [4.256, 7.725, 7.737], [8.861, 6.478, 9.691], [0.254, 6.415, 12.173], [6.817, 6.023, 8.114], [5.233, 1.72, 12.874], [0.454, 7.772, 14.42], [6.859, 10.054, 12.778], [5.757, 1.089, 9.25], [9.848, 2.943, 7.912], [9.446, 10.3, 8.15], [4.229, 9.709, 12.498], [4.066, 5.213, 5.734], [3.075, 2.14, 10.333], [5.896, 3.523, 7.766], [5.955, 1.586, 5.84], [10.474, 4.151, 5.623], [6.244, 3.152, 6.22], [1.408, 8.662, 7.973], [2.59, 8.597, 5.732], [10.284, 9.016, 6.011], [8.441, 7.936, 7.51], [7.526, 4.34, 11.501], [9.838, 1.462, 10.232], [6.064, 0.06, 6.454], [7.864, 3.404, 6.034], [1.165, 8.214, 6.44], [2.559, 4.74, 5.286], [1.379, 4.453, 7.789], [7.365, 1.446, 9.075], [2.684, 0.777, 11.158], [1.242, 4.994, 6.238], [0.971, 6.608, 6.269], [2.455, 6.596, 9.271], [9.928, 2.719, 11.248], [8.738, 0.582, 9.406], [5.656, 0.237, 10.614], [7.072, 4.13, 9.971], [9.262, 3.897, 6.698], [3.867, 6.323, 8.527], [2.715, 8.929, 10.246], [5.434, 0.229, 7.954], [4.122, 8.143, 6.139], [0.224, 7.884, 10.268], [6.134, 4.733, 8.827], [9.126, 5.378, 7.34], [7.634, 10.082, 6.297], [3.843, 5.244, 7.333], [1.997, 0.241, 20.01], [5.503, 7.0, 22.617], [5.502, 9.723, 22.423], [0.154, 9.817, 14.492], [9.002, 6.999, 22.615], [7.254, 4.513, 24.378], [8.065, -0.406, 17.31], [8.565, 1.396, 18.414], [9.005, 9.723, 22.424], [0.252, 2.072, 24.428], [9.002, 3.22, 24.005], [9.001, 5.07, 19.972], [6.707, 2.191, 18.0], [3.752, 4.514, 24.378], [9.0, 1.749, 22.615], [3.458, 6.828, 19.165], [3.752, 7.322, 24.43], [7.252, 2.072, 24.434], [8.93, 1.854, 20.289], [0.014, 0.558, 20.732], [7.418, 8.821, 20.246], [9.004, 8.469, 24.007], [0.253, 7.322, 24.43], [0.253, 9.764, 24.381], [9.572, 9.502, 18.471], [1.654, 4.193, 20.326], [6.055, 0.385, 18.578], [7.021, 8.37, 17.383], [7.497, 3.388, 19.883], [9.066, 7.06, 19.394], [0.283, 5.725, 20.815], [0.251, 4.514, 24.378], [2.003, 3.219, 24.005], [6.829, 7.328, 19.05], [3.711, 5.44, 20.767], [7.109, 5.825, 20.721], [7.252, 9.762, 24.381], [3.829, 0.346, 20.778], [7.657, 3.584, 16.656], [9.004, 4.473, 22.421], [1.716, 3.049, 14.641], [2.003, 9.722, 22.424], [5.503, 4.474, 22.422], [5.503, 1.749, 22.618], [7.277, 0.811, 20.888], [5.503, 3.22, 24.005], [7.252, 5.885, 22.905], [5.132, 5.942, 18.72], [5.094, 3.196, 18.723], [2.134, 5.304, 18.705], [2.003, 1.748, 22.616], [9.641, 4.604, 17.948], [3.753, 2.073, 24.431], [3.752, 0.633, 22.906], [5.588, 4.501, 20.136], [7.253, 7.321, 24.432], [2.002, 4.473, 22.422], [2.003, 8.469, 24.006], [10.226, 3.383, 20.232], [1.196, 8.808, 19.973], [0.252, 5.884, 22.904], [5.503, 8.47, 24.007], [0.251, 0.634, 22.905], [2.002, 7.0, 22.614], [3.752, 9.763, 24.382], [1.627, 0.655, 13.717], [2.649, 0.044, 18.095], [9.687, 8.806, 20.241], [2.081, 2.356, 19.665], [7.252, 0.634, 22.907], [3.752, 5.885, 22.904], [5.698, -0.484, 20.286], [2.487, 6.177, 13.414], [9.048, 9.646, 15.669], [5.945, 8.467, 14.968], [3.588, 5.565, 14.38], [6.912, 1.043, 16.324], [3.961, 9.705, 16.094], [7.456, 5.494, 18.182], [2.762, 9.478, 16.954], [1.422, 9.558, 16.195], [2.811, 8.055, 17.629], [0.256, 7.114, 17.018], [4.909, 8.238, 19.672], [2.758, 3.102, 17.06], [8.566, 7.993, 11.991], [0.921, 2.003, 13.956], [3.008, 5.361, 15.749], [4.039, 4.112, 13.83], [10.209, 1.556, 14.814], [4.808, 6.43, 14.284], [8.669, 5.796, 15.933], [8.37, 4.89, 17.077], [7.809, 2.203, 14.35]]}, "run_times": ["melt and quench of 2 cells with the learned potential PET-MAD, 64 runs (166 atoms): 2,567 to 7,205 s each on 4 vCPUs (AMD EPYC, Intel Xeon).", "r²SCAN relaxation, 128 runs (166 atoms): 124 to 1,775 s each on 16 vCPUs (AMD EPYC, Intel Xeon).", "HSE06 single point, 4 runs (166 atoms): 391 to 830 s each on 16 vCPUs (AMD EPYC)."]}